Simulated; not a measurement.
{"formula": "HgBiAs", "space_group": "R3m", "property": "Bader charges", "method": {"name": "r²SCAN+rVV10, with Bader's analysis of the density", "program": "our DFT code", "known_error": "In our tests on over 100 crystals, our DFT code's and VASP's mean charges of an element differed by 0.01 e in the median, and by about 0.3 e at most, in perchlorates, where our DFT code's match a calculation with all the electrons."}, "notes": ["A Bader charge is not an oxidation state: in a salt it's usually smaller, and in an alloy it also counts how the atoms share the space.", "Our own script averages the atoms' charges, and gives any maximum of the density on a bond between two like atoms of a non-metal or metalloid to those atoms.", "Electrons between the atoms, as in an electride, count as an atom's unless the density has a maximum there.", "The values leave out spin–orbit coupling."], "structure": {"cell": {"a": 4.018, "c": 18.947}, "sites": [["Hg", "3a", 0, 0, 0], ["Bi", "3a", 0, 0, 0.4704], ["As", "3a", 0, 0, 0.2185]], "relaxed_in": "r²SCAN+rVV10", "starting_structure": "a calculated one from the Alexandria database"}, "values": {"mean_charges_e": {"Hg": -0.05, "Bi": 0.46, "As": -0.41}, "mean_basin_volumes_Å3": {"Hg": 32.2, "Bi": 30.1, "As": 26.0}}, "ground_state": {"method": "r²SCAN+rVV10", "program": "our DFT code", "energy_above_hull_meV_per_atom": 104, "magnetic_order": "none"}, "run_times": {"this_property": ["Our DFT code, r²SCAN+rVV10 single point with Bader charges (3 atoms, 2,704 k-points): 30 s on 4 vCPUs (AMD EPYC)."]}}